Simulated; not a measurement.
{"formula": "Zn2FeSbO6", "space_group": "R3", "property": "orbital make-up of the electronic states", "method": {"name": "r²SCAN+U (U = 2.5 eV on Fe), with Löwdin's projections of the states", "program": "our DFT code", "known_error": "In our tests on eleven compounds of Cr to Ni, VASP's U, which acts on other orbitals than our DFT code's, gave the d states 1 to 9 points more of the valence edge, in one made the lowest empty state another band's, and moved the d states' centre up by up to 0.4 eV and the anion's p down by up to 0.6 in the five where those were compared, while another choice of orbitals often changes a share by 10 to 60% of itself."}, "notes": ["Our DFT code projects the states on free atoms' orbitals, made orthogonal by Löwdin's method, and our own script averages over energy, so counts and shares are approximate.", "A shell's centre is the mean energy of the middle 80% of its filled states, over all its element's atoms, and its marks are the means around their 10% and 90% points. Its count includes its share of the bonds, so a formally empty shell has one too.", "What a shell has below the lowest energy that is counted, as in the 2s bands of N, O and F, is left out, so its count can be short.", "In our tests against measurement (in arXiv:1505.05245 and arXiv:2007.11150), r²SCAN put the d states of Zn and Cd 1.6 to 3.2 eV too high.", "Energies are from the valence-band top, and states are counted down to −12 eV, or −17 for Zn 3d and Sb 5s. A shell may have gaps between its marks, so its centre is a mean and needn't be a level. Weight in a distant band can pull a mark far out, and the centre too.", "The U lowers the filled states of the shell that it acts on and raises the empty ones, so these figures depend on its size.", "The shares of the highest filled and the lowest empty state are means over any states that are degenerate with them. Those within 0.3 eV can differ, since a flatter band nearby can outweigh that state.", "The rest of the states lies in shells that aren't named, such as most elements' outer s, or in no orbital, as between the atoms. Most metals' empty p shells aren't projected on, so their neighbours' counts and shares take in part of that weight.", "These states are calculated without spin–orbit coupling, which would split Sb 5p.", "The remaining notes are on the crystal's structure and ground state.", "In our tests on oxides, the gap in r²SCAN with a U missed measured ones by 0.5 eV on average, and was about as often too wide as too narrow.", "r²SCAN+U can choose the wrong magnetic order, or give one to a crystal that really has none."], "values": {"filled_shells": {"Zn 3d": {"electrons_per_atom": 9.9, "centre_eV": -4.29, "lower_mark_eV": -5.3, "upper_mark_eV": -2.2}, "Fe 3d": {"electrons_per_atom": 5.6, "centre_eV": -5.77, "lower_mark_eV": -7.0, "upper_mark_eV": -1.9}, "Sb 5s": {"electrons_per_atom": 0.7, "centre_eV": -8.26, "lower_mark_eV": -8.7, "upper_mark_eV": -4.8}, "Sb 5p": {"electrons_per_atom": 1.1, "centre_eV": -4.94, "lower_mark_eV": -6.6, "upper_mark_eV": -2.3}, "O 2p": {"electrons_per_atom": 5.2, "centre_eV": -2.73, "lower_mark_eV": -6.1, "upper_mark_eV": -0.5}}, "shares_within_0.3_eV_of_the_valence_band_top_percent": {"O 2p": 81, "Zn 3d": 10, "Fe 3d": 6, "the rest": 2}, "shares_within_0.3_eV_of_the_conduction_band_bottom_percent": {"Fe 3d": 89, "O 2p": 8, "Sb 5s": 1, "the rest": 2}, "shares_of_the_highest_filled_state_percent": {"O 2p": 82, "Zn 3d": 11, "Fe 3d": 6, "the rest": 1}, "shares_of_the_lowest_empty_state_percent": {"Fe 3d": 81, "O 2p": 9, "Sb 5s": 6, "the rest": 3}}, "structure": {"cell": {"a": 5.177, "c": 13.759}, "sites": [["Zn", "3a", 0, 0, 0], ["Zn", "3a", 0, 0, 0.4954], ["Fe", "3a", 0, 0, 0.2184], ["Sb", "3a", 0, 0, 0.7135], ["O", "9b", 0.0396, 0.3468, 0.7857], ["O", "9b", 0.0425, 0.6872, 0.2874]], "relaxed_in": "r²SCAN+U (U = 2.5 eV on Fe)", "starting_structure": "a calculated one from the Alexandria database"}, "ground_state": {"method": "r²SCAN+U", "program": "our DFT code", "energy_above_hull_meV_per_atom": 21, "magnetic_order": "antiferromagnetic"}, "run_times": {"this_property": ["Our DFT code, r²SCAN+U single point with density of states (20 atoms, 100 k-points, 880-point k-mesh for the density of states, spin-polarised): 3.9 min on 16 vCPUs (AMD EPYC)."]}}